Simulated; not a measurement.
{"formula": "Ba2CaGa2O6", "space_group": "I4/mmm", "property": "phonon spectrum", "method": {"name": "harmonic phonons by finite displacements in r²SCAN", "program": "Our DFT code for the forces and phonopy 4.13 for the interpolation, with our own scripts for the force constants and sums", "known_error": "In our tests of r²SCAN, 11 of 136 crystals with a measured structure had an imaginary mode, and in 7 crystals whose lowest mode was at 20i to 73i cm⁻¹, VASP's lay within 9 cm⁻¹ of it."}, "notes": ["The force constants are from frozen waves at 4 distinct wavevectors, on a superlattice that is at least 7 Å across.", "The LO–TO splitting is from Born charges and ε∞ found by perturbation theory in our DFT code with r²SCAN.", "The optical frequencies at Γ are without the shift of the longitudinal modes.", "The zone's boundary is listed only where a wave doubles the cell.", "The dispersion's lines are in the reciprocal axes of the conventional cell, and run from Γ up to the wave that doubles the primitive cell. A point with * is interpolated, which is least sure for the lowest branches, and can make a real mode imaginary. At ζ = 0 the longitudinal modes have their shift for that direction. On a superlattice under 10 Å across, a low mode with * can be off by half or more, as one was in our test of HfVGe.", "A negative frequency is an imaginary one.", "Wavevectors q are in the reciprocal axes of the conventional cell.", "The remaining notes are on the crystal's structure and ground state.", "The gap in r²SCAN is typically 20 to 30% too narrow, by our tests."], "caution": "Some of these results are doubtful; see the notes after them.", "structure": {"cell": {"a": 3.892, "c": 20.43}, "sites": [["Ba", "4e", 0, 0, 0.1782], ["Ca", "2a", 0, 0, 0], ["Ga", "4e", 0, 0, 0.4062], ["O", "4e", 0, 0, 0.3133], ["O", "8g", 0, 0.5, 0.0748]], "relaxed_in": "r²SCAN", "starting_structure": "a calculated one from the Open Quantum Materials Database"}, "values": {"has_imaginary_modes": true, "most_imaginary_frequency_cm-1": -80, "most_imaginary_at": "q = (1/2, 1/2, 0)", "highest_frequency_cm-1": 658, "optical_frequencies_at_gamma_cm-1": [64, 64, 126, 128, 128, 144, 155, 155, 178, 206, 208, 208, 263, 263, 264, 264, 266, 285, 285, 288, 288, 298, 362, 454, 509, 509, 516, 516, 553, 565], "highest_longitudinal_frequency_at_gamma_cm-1": 604, "frequencies_at_zone_boundary_cm-1": {"q = (1/2, 1/2, 0)": [-80, 57, 101, 103, 103, 106, 128, 130, 149, 176, 188, 188, 192, 201, 212, 218, 226, 229, 236, 281, 281, 323, 328, 335, 338, 355, 355, 442, 475, 495, 499, 647, 655], "q = (0, 0, 1)": [40, 40, 43, 43, 83, 87, 131, 131, 155, 155, 166, 198, 205, 208, 208, 262, 262, 265, 265, 274, 285, 285, 288, 288, 299, 457, 473, 509, 509, 516, 516, 566, 604], "q = (1/2, 0, 1/2)": [94, 95, 100, 100, 125, 125, 155, 166, 172, 174, 183, 184, 223, 226, 238, 268, 300, 301, 301, 304, 339, 344, 351, 356, 409, 428, 447, 491, 493, 495, 503, 588, 609]}, "dispersion_cm-1": {"(ζ, 0, 0)": {"ζ = 0": [0, 0, 0, 64, 64, 126, 128, 132, 144, 155, 155, 178, 206, 208, 209, 263, 264, 264, 266, 280, 285, 288, 288, 299, 362, 448, 454, 509, 509, 516, 553, 565, 599], "ζ = 1/2*": [94, 95, 100, 100, 125, 125, 155, 167, 172, 174, 183, 184, 223, 226, 238, 268, 300, 301, 301, 304, 339, 344, 352, 355, 409, 427, 448, 489, 493, 497, 503, 588, 609], "ζ = 1": [40, 40, 43, 43, 83, 87, 131, 131, 155, 155, 166, 198, 205, 208, 208, 262, 262, 265, 265, 274, 285, 285, 288, 288, 299, 457, 473, 509, 509, 516, 516, 566, 604]}, "(ζ, ζ, 0)": {"ζ = 0": [0, 0, 0, 64, 64, 126, 128, 132, 144, 155, 155, 178, 206, 208, 209, 263, 264, 264, 266, 280, 285, 288, 288, 299, 362, 448, 454, 509, 509, 516, 553, 565, 599], "ζ = 1/4*": [66, 83, 94, 100, 107, 131, 147, 148, 174, 175, 197, 215, 218, 224, 234, 243, 247, 260, 274, 298, 315, 319, 339, 354, 398, 405, 409, 414, 467, 506, 513, 618, 651], "ζ = 1/2": [-80, 57, 101, 103, 103, 106, 128, 130, 149, 176, 188, 188, 192, 201, 212, 218, 226, 229, 236, 281, 281, 323, 328, 335, 338, 355, 355, 442, 475, 495, 499, 647, 655]}, "(0, 0, ζ)": {"ζ = 0": [0, 0, 0, 64, 64, 126, 128, 128, 155, 155, 178, 183, 206, 208, 208, 263, 263, 264, 264, 273, 285, 285, 288, 288, 299, 454, 477, 509, 509, 516, 516, 565, 604], "ζ = 1/2*": [22, 22, 44, 57, 57, 115, 130, 130, 155, 155, 169, 193, 206, 208, 208, 263, 263, 264, 264, 274, 285, 285, 288, 288, 299, 455, 475, 509, 509, 516, 516, 566, 604], "ζ = 1": [40, 40, 43, 43, 83, 87, 131, 131, 155, 155, 166, 198, 205, 208, 208, 262, 262, 265, 265, 274, 285, 285, 288, 288, 299, 457, 473, 509, 509, 516, 516, 566, 604]}}, "density_of_states": {"bin_width_cm-1": 40, "percent_of_modes": [0, 3, 12, 9, 10, 12, 9, 10, 9, 4, 4, 5, 7, 1, 1, 3, 2], "percent_imaginary": 0.1}, "mean_frequency_cm-1": null, "zero_point_energy_meV_per_atom": null, "vibrational_entropy_J_per_K_mol_atoms": null, "isochoric_heat_capacity_J_per_K_mol_atoms": null}, "ground_state": {"method": "r²SCAN", "program": "our DFT code", "energy_above_hull_meV_per_atom": 65, "magnetic_order": "none"}, "notes_on_the_results": {"notes": ["There are imaginary modes at 1 of the 4 wavevectors that were calculated. The lowest calculated mode is 80i cm⁻¹ at q = (1/2, 1/2, 0). It has 100% of its kinetic energy on O, and moves the atoms mostly perpendicular to c. O moves furthest. So the crystal would distort at 0 K, unless zero-point motion prevents it. Heat can make such a structure stable, which harmonic phonons can't show.", "The sums over the modes don't count as values, since they need every mode to be real. With every imaginary mode taken as a real one of the same size, the sums over the zone give a mean frequency of 283 cm⁻¹, a zero-point energy of 52.6 meV per atom, and at 298 K an entropy of 23.4 and a heat capacity of 20.9 J/(K·mol of atoms)."]}, "run_times": {"this_property": ["Our DFT code, r²SCAN single point (11 atoms, 200 k-points): 8 s on 4 vCPUs (Intel Xeon).", "Our DFT code, r²SCAN single point, 33 runs: from 5 s (11 atoms, 200 k-points) to 50 s (22 atoms, 100 k-points) on 16 vCPUs, summing to 13 min.", "Our DFT code, r²SCAN DFPT permittivity and Born charges with their ground state (11 atoms, 100 k-points, further k-points of its own for the field's response): 19 s on 16 vCPUs (Intel Xeon).", "phonopy, phonon spectrum and thermal properties from given force constants (11 atoms): 3 s on 4 vCPUs (AMD EPYC).", "phonopy, phonon density of states from given force constants (11 atoms): 4 s on 4 vCPUs (AMD EPYC).", "phonopy, phonon dispersion from given force constants (11 atoms): 2 s on 4 vCPUs (AMD EPYC).", "Together these used 3.7 vCPU-hours."]}}